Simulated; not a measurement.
{"title": "Ligand's removal by a reducing agent's fragment, on bare Co(0001): first SiH₃Cl dissociates at its bond to Cl; and in this step the two parts join again and leave", "sort": "ligand's removal by a reducing agent's fragment", "process": "Steps of this sort occur in the reducing step of a metal's deposition. These molecules and this surface are one of many combinations that were calculated for comparison, and need not be a working process.", "equation": "Cl* + SiH₃* → SiH₃Cl", "notation": "A star marks what is bound to the surface.", "surface": "bare Co(0001), carrying the product of SiH₃Cl → SiH₃* + Cl*. Its Si atom is bonded to three Co of the face's own", "molecules": ["SiH₃Cl, chlorosilane"], "series": [{"series": "on several surfaces: first SiH₃Cl dissociates at its bond to Cl; and in this step the two parts join again and leave", "what_changes": "the surface", "here": "bare Co(0001)"}, {"series": "on bare Co(0001): first a precursor of Si dissociates at its bond to Cl; and in this step the two parts join again and leave", "what_changes": "the rest of the precursor", "here": "SiH₃Cl"}], "method": {"slab": "The slab was cut from the bulk crystal, with 4 atomic layers. The lowest 2 are held at the bulk's places. The cell has r²SCAN+rVV10's own lattice constants. For this record DFT relaxed all but the 32 held atoms of the slab's 69 (Co₆₄SiH₃Cl), in a periodic cell of 9.85 by 9.85 Å at 120° (0.84 nm²) that is 22.5 Å high.", "dft": "Plane-wave PAW DFT in our DFT code, with a cutoff of 510 eV (around which the plane waves fade out), a 3×3 mesh of k-points shifted from Γ by 0.5 and 0.5 of a step, Gaussian smearing of 0.2 eV and a dipole correction. Each gas is one molecule in a box, at the same cutoff. Structures were converged on r²SCAN+rVV10's own forces, to 0.03 eV/Å unless a doubt says otherwise, by our optimiser, in which a learned potential only chooses the next point. Each energy is then a single point with a search for lower electronic states, magnetic ones included. That search keeps the metal's magnetic order.", "search": "Paths were searched with the potential PET-OMat (PET-OMat-S 1.0, learned from PBE with spin), with D3(BJ) added. From 1 choice of reacting atoms it relaxed 240 poses with the bonds half made, tried to climb from 0 of them to saddles, and drove the bonds from 78 other starts, and found 0 paths. A second learned potential made 64 further searches for saddles. A path, or another reaction altogether, may exist.", "zero_point_terms": "They are harmonic, from the vibrations of 11 atoms at and around the reacting bonds, with all the others held. Each is for r²SCAN+rVV10's own states, and needn't suit a method whose value is between others."}, "known_errors": ["This sort of step hasn't been checked against measurements. Where 17 of our saddles' energies from the gas were set against experiments, mostly for small molecules on silicon and metals, r²SCAN+rVV10 was off by 0.38 eV on average (70% of their mean size), and too low in 16. On the same structures the error was 0.30 eV (55%) in rev-vdW-DF2, 0.28 eV (51%) in RPBE.", "In 97 random steps of this kind, searched with one potential, a second search with twice the tries found a path more than 0.1 eV lower, or one with no barrier, in 16, where barriers averaged 0.9 eV. Three slower ones hadn't ended, and neither search can find a mechanism that wasn't among its routes.", "On our structures, mostly of non-metals, VASP's single points repeated 133 of r²SCAN+rVV10's barriers to 0.008 eV on average (1% of their mean size), and 159 reaction energies to 0.012 eV (1%). A finer k-mesh moved such values by under 0.01 eV on average (under 1%), and by 0.17 eV at most.", "Energies are electronic ones, extrapolated to no smearing, with no zero-point, thermal or entropy terms and no spin–orbit coupling. They hold for this slab and coverage, and the slab's size wasn't varied for this case."], "reacting_bonds": {"where_the_product's_search_began": "from neighbouring sites", "bonds_to_form": ["Si65–Cl69"], "bonds_free_to_break_or_stay": ["Si65–Co55", "Si65–Co59", "Si65–Co60", "Cl69–Co49", "Cl69–Co52", "Cl69–Co64", "H66–Co59", "H68–Co55"]}, "outcome": "No path for this step was found, so the barrier is unknown. One search ended thus: “The search with the potential found no path.” The product is the lowest that a separate search with the potential found, relaxed by DFT.", "values": [{"quantity": "barrier", "definition": "No path was found.", "eV": null}, {"quantity": "reaction energy", "definition": "The energy of the products apart less that of the surface before the step. It's negative where the step releases energy.", "eV": {"r²SCAN+rVV10": 2.59, "rev-vdW-DF2": 2.34, "RPBE": 1.2}, "zero_point_term_to_add_eV": {"r²SCAN+rVV10": 0.04}}], "states": {"about": "All of these are r²SCAN+rVV10's, unless a key names another method. An atom's number is its place in the cell, and a bonded neighbour is any atom within about 1.3 times the sum of the covalent radii, which at a saddle can be a mere contact. Energies count from the surface before the step, with any arriving gas far away. Stiff vibrations are the harmonic ones above 1300 cm⁻¹, of the atoms around the reacting bonds alone. Atoms' moments are Hirshfeld's. Where a molecule has no bound empty level, its LUMO is a state of its box. A d band's centre is taken from 10 eV below the Fermi level to 5 eV above. The dipole is the whole cell's, and is positive where its positive end is on top.", "in_order": [{"state": "the surface before the step", "is": "a minimum", "energy_eV": 0.0, "lengths_Å": {"Si65–Cl69": 4.23, "Si65–Co55": 2.28, "Si65–Co59": 2.28, "Si65–Co60": 2.24, "Cl69–Co49": 2.34, "Cl69–Co52": 2.33, "Cl69–Co64": 2.36, "H66–Co59": 1.64, "H68–Co55": 1.64}, "stiff_vibrations_per_cm": [1512, 1515, 2213], "bonded_neighbours_Å": {"Co49": "Cl69 2.34, 9 Co at 2.43 to 2.54", "Co52": "Cl69 2.33, 9 Co at 2.42 to 2.56", "Co55": "H68 1.64, Si65 2.28, 9 Co at 2.42 to 2.58", "Co59": "H66 1.64, Si65 2.28, 9 Co at 2.41 to 2.59", "Co60": "Si65 2.24, 9 Co at 2.39 to 2.59", "Co64": "Cl69 2.36, 9 Co at 2.42 to 2.56", "Si65": "H67 1.48, H66 1.67, H68 1.67, Co60 2.24, Co59 2.28, Co55 2.28", "H66": "Co59 1.64, Si65 1.67", "H68": "Co55 1.64, Si65 1.67", "Cl69": "Co52 2.33, Co49 2.34, Co64 2.36"}, "bader_charges_e": {"Co49": 0.13, "Co52": 0.13, "Co55": -0.04, "Co59": -0.04, "Co60": -0.2, "Co64": 0.19, "Si65": 1.73, "H66": -0.56, "H68": -0.55, "Cl69": -0.57}, "moments_muB": {"cell": 114.34, "Co49": 1.79, "Co52": 1.79, "Co55": 1.45, "Co59": 1.46, "Co60": 1.52, "Co64": 1.86, "Si65": -0.06, "H66": -0.01, "H68": -0.01, "Cl69": 0.09}, "work_function_eV": 4.76, "d_band_centres_from_the_fermi_level_eV": {"Co49": -1.81, "Co52": -1.82, "Co55": -1.79, "Co59": -1.81, "Co60": -1.8, "Co64": -1.88}, "cell's_moment_by_method_muB": {"r²SCAN+rVV10": 114.3, "rev-vdW-DF2": 105.2, "RPBE": 106.2}, "dipole_e_Å": 0.18}, {"state": "the surface after the step", "is": "a minimum", "bonded_neighbours_Å": {"Co49": "9 Co at 2.39 to 2.46", "Co52": "9 Co at 2.39 to 2.46", "Co55": "9 Co at 2.39 to 2.46", "Co59": "9 Co at 2.39 to 2.46", "Co60": "9 Co at 2.39 to 2.46", "Co64": "9 Co at 2.39 to 2.46"}, "bader_charges_e": {"Co49": -0.02, "Co52": -0.02, "Co55": -0.02, "Co59": -0.02, "Co60": -0.02, "Co64": -0.02}, "moments_muB": {"cell": 114.57, "Co49": 1.8, "Co52": 1.8, "Co55": 1.8, "Co59": 1.8, "Co60": 1.8, "Co64": 1.8}, "work_function_eV": 5.11, "cell's_moment_by_method_muB": {"r²SCAN+rVV10": 114.6, "rev-vdW-DF2": 106.6, "RPBE": 107.5}, "dipole_e_Å": 0.02}, {"state": "the leaving gas", "is": "a molecule of SiH₃Cl", "lengths_Å": {"Si65–Cl69": 2.05}, "stiff_vibrations_per_cm": [2246, 2256, 2257], "bonded_neighbours_Å": {"Si65": "H66 1.48, H68 1.48, H67 1.48, Cl69 2.05", "H66": "Si65 1.48", "H68": "Si65 1.48", "Cl69": "Si65 2.05"}, "bader_charges_e": {"Si65": 2.84, "H66": -0.68, "H68": -0.68, "Cl69": -0.79}, "homo_lumo_gap_eV": {"r²SCAN+rVV10": 7.31}}]}, "structures": {"about": "Positions in Å of the reacting groups and the atoms that hold them, with the vacuum along +z. The slab is periodic in its plane, so two bonded atoms may be printed a cell apart. The minima and saddles are r²SCAN+rVV10's.", "the surface before the step": "Co49 -3.70 9.29 12.06; Co52 -2.43 7.09 12.05; Co55 -8.69 4.94 12.09; Co59 -6.11 4.93 12.08; Co60 -7.40 7.17 11.97; Co64 -4.98 7.11 12.06; Si65 -7.39 5.81 13.75; H66 -6.09 4.76 13.70; H67 -7.38 6.09 15.21; H68 -8.68 4.75 13.71; Cl69 -3.67 7.83 13.89", "the surface after the step": "Co49 1.23 0.71 11.99; Co52 2.46 -1.42 11.99; Co55 1.23 4.98 11.99; Co59 3.69 4.98 11.99; Co60 -2.47 -1.42 11.99; Co64 0.00 -1.42 11.99"}, "run_times": ["search for the lowest product with the learned potential PET-OMat and D3(BJ), 2 runs (69 atoms): 55 to 197 s each on 16 vCPUs (AMD EPYC).", "first guesses at the step's saddles with the learned potential PET-OMat and D3(BJ), 3 runs (69 atoms): 139 to 251 s each on 16 vCPUs (AMD EPYC).", "relaxations with a learned potential, and not DFT, 2 runs (64 to 69 atoms): 5 to 50 s each on one shared H100.", "checks of the proposed structures with the learned potential PET-OMat and D3(BJ), 2 runs (69 atoms): 13 to 37 s each on 8 vCPUs (AMD EPYC).", "r²SCAN+rVV10 relaxation in our DFT code, with the learned potential PET-OMat choosing the steps, 8 runs (64 to 69 atoms): 313 to 1,316 s each on 16 vCPUs (AMD EPYC, Intel Xeon).", "r²SCAN+rVV10 single point in our DFT code, with a search for lower electronic states, 8 runs (64 to 69 atoms): 291 to 863 s each on 16 vCPUs (AMD EPYC, Intel Xeon).", "r²SCAN+rVV10 relaxation of a molecule in our DFT code, with the learned potential PET-MAD choosing the steps, 2 runs (5 atoms): 15 to 25 s each on 8 vCPUs (AMD EPYC).", "r²SCAN+rVV10 single point of a molecule in our DFT code, with a search for lower electronic states, 2 runs (5 atoms): 16 to 23 s each on 8 vCPUs (AMD EPYC).", "search for the step's paths with the learned potential PET-OMat and D3(BJ), 2 runs (69 atoms): 2,143 to 2,171 s each on 16 vCPUs (AMD EPYC, Intel Xeon).", "searches for saddles and their ends with a learned potential, and not DFT, 2 runs (69 atoms): 189 to 235 s each on one shared H100.", "rev-vdW-DF2 single point of a molecule in our DFT code, with a search for lower electronic states (5 atoms): 21 s on 8 vCPUs (AMD EPYC 9755).", "RPBE single point of a molecule in our DFT code, with a search for lower electronic states (5 atoms): 12 s on 8 vCPUs (AMD EPYC 9755).", "rev-vdW-DF2 single point in our DFT code, with a search for lower electronic states, 2 runs (64 to 69 atoms): 285 to 297 s each on 16 vCPUs (Intel Xeon).", "RPBE single point in our DFT code, with a search for lower electronic states, 2 runs (64 to 69 atoms): 118 to 139 s each on 16 vCPUs (AMD EPYC).", "r²SCAN+rVV10 force constants by finite differences in our DFT code, 2 runs (64 to 69 atoms): 1,485 to 6,062 s each on 16 vCPUs (AMD EPYC, AMD EPYC 9755).", "r²SCAN+rVV10 force constants by finite differences in our DFT code (5 atoms): 142 s on 8 vCPUs (AMD EPYC 9755)."]}